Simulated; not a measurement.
{"material": "amorphous Si₇₅C₁₇O₈ at 2.451 g/cm³", "nominal_atomic_percent": {"C": 17.0, "O": 8.0, "Si": 75.0}, "how_its_cells_were_made": "Learned potentials (NEPs) cooled 6 melts of about 100 atoms (starting temperature 3200 to 3700 K) at 6.9 to 31 K/ps, at the stated density. Of several coolings of each, the amorphous one of lowest energy was annealed by the learned potential PET-MAD. The amorphous ones were 6 from the NEP fitted to PBEsol. VASP, in r²SCAN+rVV10 without spin, then relaxed each glass's atoms at 0 K. Springs hindered gas molecules from forming while it was hot, and O from bonding to C or H. The density is an input. So fast a quench leaves far more dangling bonds than a real film has, and the composition may really crystallise or unmix.", "cell": "Number 2 of 6. One cell's values scatter about the glass's.", "atoms_in_the_cell": {"C": 17, "O": 8, "Si": 75}, "structure": {"method": "A learned potential's quench, last relaxed in r²SCAN+rVV10 by our DFT code.", "cubic_cell_side_angstrom": 11.822, "positions_angstrom": {"C": [[4.69, 11.49, 9.62], [9.14, 0.72, 9.76], [8.93, 4.75, 9.75], [4.68, 7.8, 5.99], [1.92, 10.11, 8.4], [7.02, 0.07, 7.67], [8.55, 9.73, 1.22], [6.4, 2.42, 9.68], [6.8, 9.13, 3.74], [11.02, 7.26, 9.76], [6.99, 6.89, 1.6], [8.86, 7.28, 11.24], [6.66, 0.39, 0.07], [8.77, 2.5, 0.07], [6.01, 7.24, 10.25], [8.39, 7.72, 8.23], [7.42, 9.94, 10.08]], "O": [[5.05, 5.01, 1.69], [4.61, 1.62, 7.45], [3.57, 8.81, 10.17], [4.13, 9.62, 3.97], [4.66, 7.15, 3.25], [7.02, 4.93, 11.5], [5.34, 9.6, 0.01], [4.26, 7.32, 0.64]], "Si": [[8.4, 1.86, 1.79], [4.74, 2.95, 10.53], [10.75, 9.19, 9.86], [2.5, 4.99, 5.37], [0.41, 6.62, 8.52], [11.27, 9.51, 6.26], [1.19, 8.58, 4.72], [4.44, 0.68, 2.73], [2.35, 1.69, 2.15], [10.25, 3.85, 8.77], [9.25, 6.65, 9.52], [8.27, 5.48, 2.18], [5.13, 8.37, 4.23], [4.28, 11.14, 4.64], [1.73, 5.1, 9.66], [7.21, 3.44, 6.67], [6.84, 8.45, 9.05], [7.83, 8.36, 2.38], [3.15, 11.73, 0.9], [0.27, 7.08, 3.1], [9.34, 2.56, 3.78], [0.82, 10.62, 9.93], [6.01, 1.75, 1.44], [0.06, 8.48, 1.26], [4.72, 8.22, 11.17], [4.84, 3.24, 7.04], [9.73, 6.97, 3.31], [2.21, 3.88, 1.47], [1.25, 10.4, 0.42], [9.89, 1.64, 8.21], [1.77, 10.97, 4.76], [8.77, 9.18, 11.24], [7.89, 7.18, 6.5], [1.2, 4.89, 3.38], [5.68, 6.26, 6.54], [11.12, 5.14, 6.99], [1.5, 8.43, 7.58], [1.34, 1.16, 9.74], [2.82, 7.35, 5.99], [9.53, 9.27, 7.9], [5.59, 5.85, 8.95], [6.27, 10.76, 6.36], [8.59, 4.33, 11.65], [8.62, 0.46, 4.64], [7.22, 4.1, 8.93], [0.6, 0.79, 3.33], [7.73, 11.44, 1.44], [3.57, 0.86, 10.62], [8.29, 11.07, 8.85], [11.34, 0.04, 1.24], [0.44, 1.45, 7.61], [5.97, 10.82, 10.9], [3.71, 9.97, 8.94], [10.22, 9.98, 2.1], [10.23, 1.45, 11.26], [4.8, 4.44, 5.08], [11.67, 2.92, 4.1], [5.17, 9.02, 7.39], [9.45, 5.88, 5.41], [7.85, 9.26, 5.31], [6.74, 11.08, 3.52], [7.94, 4.31, 4.52], [7.65, 1.53, 10.73], [3.82, 4.35, 8.96], [5.65, 0.95, 8.56], [9.84, 10.28, 4.48], [0.64, 4.81, 11.74], [10.83, 6.91, 11.59], [0.02, 3.03, 10.39], [0.78, 3.45, 6.23], [8.12, 1.28, 6.73], [5.19, 6.61, 1.82], [1.03, 11.11, 6.97], [4.56, 3.65, 0.92], [7.19, 6.6, 11.6]]}}, "density": {"method": "It's an input.", "g_per_cm3": 2.45}, "pressure": {"method": "The static pressure at that density, in r²SCAN+rVV10 by our DFT code.", "known_error": "It was within 1.5 GPa of VASP's in 19 films. It depends on the quench, and isn't a prediction of a deposited film's stress.", "gpa": -2.0}, "thermal_conductivity": {"method": "Calculated by the harmonic theory of Allen and Feldman, in r²SCAN+rVV10 without spin, by our plane-wave PAW DFT code. That relaxed the cell's atoms again at its volume, to 0.003 eV/Å, and found its force constants by perturbation theory, at 500 eV and the k-point (¼, ¼, ¼). They were interpolated to 4×4×4 wavevectors. The long-ranged forces of the Born charges are left out in this cell, where the filled and empty levels at that k-point, which may be a defect's, lie within 0.5 eV, and the levels there are smeared by 0.05 eV. A mode's diffusivity sums its couplings to the others by the heat flux, and we gave that sum's delta function a Gaussian's standard deviation of 1.2 meV, which is four spacings of the lower half of the modes. The modes have Bose–Einstein statistics, and the structure is frozen at every temperature. Anharmonicity, the long free paths of sound waves, any electrons' heat and a film's interfaces are left out.", "known_error": "It failed its check, and can read far too low. For 17 films of silicon nitride, silicon and carbon at room temperature, it gave a median 0.7 of the measured value, and 0.4 to 1.0 for eight in ten. It told them apart no better than one constant does. Hydrogenated silicon came out at a third of the measured value, and a bulk diamond-like carbon at under a tenth. Three carbon films read 0.8 to 1.5 at room temperature, and 0.4 to 0.9 at 100 K.", "cautions": ["Some of these results are doubtful; see the notes after them."], "at_300_k_w_per_m_k": 0.726, "along_x_y_and_z_at_300_k_w_per_m_k": [0.631, 0.822, 0.723], "by_temperature_w_per_m_k": {"100 K": 0.395, "150 K": 0.544, "200 K": 0.634, "250 K": 0.69, "300 K": 0.726, "400 K": 0.766, "500 K": 0.787, "600 K": 0.8}, "notes_on_the_results": {"cautions": ["In this cell, halving or doubling the Gaussian changes the value at 100 K by 13%."]}}, "run_times": ["r²SCAN+rVV10 relaxation, perturbation theory and Allen–Feldman sums in our DFT code (100 atoms): 716 s on 16 vCPUs (AMD EPYC)."]}